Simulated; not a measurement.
{"formula": "VFeRhZn", "space_group": "F-43m", "property": "magnetic moments under pressure", "method": {"name": "r²SCAN, from cells of slightly less and more volume with the shape and atoms relaxed, at 0 K", "program": "dft", "known_error": "In our tests of r²SCAN on three strongly magnetic metals, the net moment's fall with pressure was within 12% of the measured one in two of them, but three times too small in YFe₂, and in 29 crystals whose d ln m/d ln V was 1 or more, another meta-GGA found no magnetic order in half, and typically differed by a factor of two in the rest."}, "notes": ["The remaining notes are on the crystal's structure and ground state.", "r²SCAN puts the magnetic metals Cr, Fe and Co too low in energy beside many of their compounds, so one that has been made can seem unstable, most of all where that element is among its competing phases.", "r²SCAN can give a metal moments that are too large, or that the real one lacks, and can choose the wrong order."], "caution": "The crystal's structure or ground state is in some doubt; see the notes after the results.", "values": {"log_moment_slope_with_log_volume": 2.44, "hydrostatic_bulk_modulus_GPa": 177}, "structure": {"cell": {"a": 5.893}, "sites": [["V", "4a", 0, 0, 0], ["Fe", "4c", 0.25, 0.25, 0.25], ["Rh", "4d", 0.75, 0.75, 0.75], ["Zn", "4b", 0.5, 0.5, 0.5]], "relaxed_in": "r²SCAN", "starting_structure": "a calculated one from the Open Quantum Materials Database"}, "ground_state": {"method": "r²SCAN", "program": "dft", "energy_above_hull_meV_per_atom": 116, "magnetic_order": "antiferromagnetic"}, "notes_on_the_results": {"notes": ["With 2% less and more volume (steps of 0.02 in ln V), and the shape and atoms relaxed, in the same magnetic order, the pressure changes by +3.66 and −3.40 GPa, which is a bulk modulus of 177 GPa.", "The integral of the spin density's size, which is 0.75 μB per atom, changes by −5.24% when squeezed and by +4.52% when stretched, so d ln m/d ln V is 2.44.", "The remaining notes are on the crystal's structure and ground state.", "In its magnetic order, a distortion strains the crystal by up to 1.2%, which is averaged out in the structure that is given."]}, "run_times": {"this_property": ["r²SCAN relaxation in a fixed cell, 7 runs (16 atoms, 432 k-points, spin-polarised, 1 step): 32 to 60 s each on 16 vCPUs (Intel Xeon), summing to 5.7 min."]}}